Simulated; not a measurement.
{"formula": "Ag2HgRhF8", "space_group": "P2/m", "property": "relaxed structure and formation energy", "method": {"name": "r²SCAN", "program": "dft", "known_error": "On oxides and halides in our tests, it missed measured formation enthalpies by 0.07 eV per atom and volumes by 1% on average. Its competing phases and elements may have used any of our builds. Put on one zero, their energies agreed within 0.13 meV per atom in nine of ten, but about one magnetic run in fifty ended in another state."}, "notes": ["The values with spin–orbit coupling rest on a further run, with no atom moved and the spins started along c. All the others leave it out.", "The hull is built from a list of measured and predicted phases of these elements, in the same method. Most of those were relaxed by a learned potential and then loosely by DFT, which in a few left the potential's cell as it was.", "In our tests the cohesive energies of 22 transition metals missed by 0.4 eV per atom on average, and a compound carries its elements' errors in proportion.", "The states at the Fermi level are averaged over about 0.1 eV.", "A label such as F1 counts that element's sites, in the structure's order.", "Our list of phases has no other structure of this formula, so none was compared.", "Without a U, r²SCAN can turn an insulating oxide or halide with moments into a metal.", "The magnetic orders were compared without spin–orbit coupling, which is strong on Rh, and can change which is lowest.", "r²SCAN can give a metal moments that are too large, or that the real one lacks, and can choose the wrong order."], "caution": "Some of these results are doubtful; see the notes after them.", "values": {"formation_energy_eV_per_atom": -1.548, "energy_above_hull_meV_per_atom": 13, "cohesive_energy_eV_per_atom": 3.1, "band_gap_eV": 0.0, "states_at_fermi_level_per_eV_per_atom": 0.38, "unenhanced_sommerfeld_coefficient_mJ_per_K2_per_mol_of_atoms": 0.89, "density_g_per_cm3": 6.26, "volume_Å3_per_atom": 14.84, "magnetic_order": "ferromagnetic", "kind_of_order_is_decided_in_this_method": false, "net_moment_μB_per_formula_unit": 1.0, "formation_energy_with_spin_orbit_eV_per_atom": -1.545, "band_gap_with_spin_orbit_eV": 0.0, "states_at_fermi_level_with_spin_orbit_per_eV_per_atom": 0.38, "dimensions_of_bonding": 3, "is_polar": false, "nearest_neighbours_Å": {"Rh–F": 1.94, "Hg–F": 2.09, "Ag–F": 2.34}, "neighbours": {"Ag": "6 F (4 at 2.34 and 2 at 2.40 Å) [AgF₆ octahedron, angles 73 to 104°]", "Hg": "6 F (2 at 2.09 and 4 at 2.52 Å, the nearest two 180° apart)", "Rh": "6 F (2 at 1.94 and 4 at 1.96 Å) [RhF₆ octahedron, angles 84 to 96°]", "F1": "1 Hg at 2.09 Å and 2 Ag at 2.34 Å", "F2": "1 Rh at 1.94 Å and 2 Ag at 2.34 Å", "F3": "1 Rh at 1.96 Å, 1 Ag at 2.40 Å and 1 Hg at 2.52 Å"}, "shortest_distances_of_other_pairs_Å": {"Ag–Ag": 3.47, "Hg–Rh": 3.61, "Ag–Rh": 3.81, "Ag–Hg": 3.88}, "lowest_mixture_of_other_formulas": [{"formula": "Ag2RhF6", "space_group": "P4_2/mnm", "share_of_atoms": 0.75, "formation_energy_eV_per_atom": -1.543, "structure_is_from": "OQMD"}, {"formula": "HgF2", "space_group": "Fm-3m", "share_of_atoms": 0.25, "formation_energy_eV_per_atom": -1.614, "structure_is_from": "the Materials Project"}], "energy_above_that_mixture_meV_per_atom": 13}, "structure": {"cell": {"a": 4.748, "b": 7.224, "c": 5.204, "beta": 94}, "sites": [["Ag", "2i", 0, 0.2598, 0], ["Hg", "1g", 0.5, 0, 0.5], ["Rh", "1h", 0.5, 0.5, 0.5], ["F", "2m", 0.1417, 0, 0.2436], ["F", "2n", 0.1588, 0.5, 0.2736], ["F", "4o", 0.3694, 0.2983, 0.7134]], "relaxed_in": "r²SCAN", "before_relaxation": {"source": "a calculated one from the Alexandria database", "space_group": "P2/m", "cell": {"a": 5.138, "b": 7.285, "c": 5.224, "beta": 93.11}, "sites": [["Ag", "2i", 0, 0.2585, 0], ["Hg", "1g", 0.5, 0, 0.5], ["Rh", "1h", 0.5, 0.5, 0.5], ["F", "2m", 0.1911, 0, 0.2092], ["F", "2n", 0.2087, 0.5, 0.2378], ["F", "4o", 0.333, 0.2977, 0.687]]}}, "notes_on_the_results": {"notes": ["DFT reaches this structure both by itself and after a learned potential has taken the relaxation's first steps. No distortion of lower symmetry was looked for, except any that an order of spins or orbitals brings, so the crystal may be unstable against one.", "Through its 6 F, Ag shares edges with 2 Ag, and corners with 4 Hg and 4 Rh. Through its 6 F, Hg shares edges with 2 Rh, and corners with 8 Ag. Through its 6 F, Rh shares edges with 2 Hg, and corners with 8 Ag.", "The formation energy is relative to fcc Ag, solid Hg, fcc Rh and F₂ molecules.", "The magnetic order is undecided, since the lowest states are too close to rank with confidence.", "Its Fermi level lies about 0.4 eV below a gap of about 1.1 eV, with 1 hole between them for every 12 atoms."]}, "run_times": {"relaxation_and_ground_state": ["The learned potential PET-MAD, first guess at the structure, which DFT may not use (12 atoms): 18 s on 4 vCPUs (AMD EPYC).", "r²SCAN single point, 3 runs (12 atoms): from 14 s (150 k-points, light settings) to 35 s (60 k-points, spin-polarised) on 4 vCPUs (Intel Xeon), summing to 75 s.", "r²SCAN single point, 34 runs (spin-polarised): from 6 s (12 atoms, 150 k-points, light settings) to 99 s (24 atoms, 264 k-points) on 16 vCPUs, summing to 12 min.", "r²SCAN relaxation, 6 runs (spin-polarised): from 11 s (12 atoms, 90 k-points, 2 steps) to 2.1 min (24 atoms, 112 k-points, 8 steps) on 16 vCPUs, summing to 4.7 min.", "r²SCAN single point with band energies, 2 runs (12 atoms, 528 k-points, spin-polarised): 18 s (bands at 15 k-points) and 43 s (bands at 358 k-points) on 16 vCPUs.", "r²SCAN single point with density of states (12 atoms, 108 k-points, 864-point k-mesh for the density of states, spin-polarised): 47 s on 16 vCPUs (Intel Xeon).", "r²SCAN+SOC single point with density of states (12 atoms, 108 k-points, 864-point k-mesh for the density of states): 76 s on 16 vCPUs (Intel Xeon).", "Together these used 5.4 vCPU-hours."]}}